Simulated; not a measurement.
{"formula": "Bi2Te3", "space_group": "R-3m", "property": "band gap's change with temperature", "method": {"name": "the non-adiabatic theory of Allen, Heine and Cardona, with r²SCAN's electrons and harmonic phonons from displaced atoms in a supercell", "program": "VASP 6.6.1, with our DFT code for the Born charges, the electronic permittivity and the expansion's effect on the gap; UPET 0.3.1 for the learned potentials; phonopy 4.13.0 to test the phonons; and our own scripts for the force constants, the longest polar waves, Fröhlich's estimate and the expansion", "known_error": "In our tests on tetrahedral group IV, III–V and II–VI semiconductors, 12 slopes near 300 K were typically 12% off measurement, mostly too gentle, and 15 zero-point shifts 40% off (most against the values in Miglio et al., arXiv:2011.12765), mostly too large in size, but other crystals may err far more: in LiH the method missed nearly all of the gap's measured fall from 0 to 300 K."}, "notes": ["The thermal expansion is by the quasi-harmonic approximation to first order, in the learned potential PET-OMAD, on a structure that the potential relaxed and DFT didn't. Its strains are put on the cell that is given, and DFT gives their effect on the gap.", "That expansion may be far off, as the learned potential that gives it has no dispersion, which layers, chains and molecules need.", "The phonons were calculated in one supercell, of 135 atoms and with one wave vector for its electrons, and interpolated to a mesh of 22×22×22, with a correction for longer polar waves.", "With Te and Bi, spin–orbit coupling can change an edge and its shift.", "Each shift, and each change of the cell, is from the static crystal, whose atoms are at rest. A band edge's shift is positive upward in energy. The edges' wave vectors are the ground state's, and a real or warm crystal may order its valleys otherwise. Excitons, spin–orbit coupling and the phonons' anharmonicity are left out.", "The vibrations are calculated without rVV10, in the cell that was relaxed with it.", "In our tests on layered HfS₂ and MoSe₂, the gap's fall from 0 to 300 K at a fixed lattice was a fifth and a half of the measured one (PMC9502516 and PMC8978178), and the expansion made both misses larger.", "Fröhlich's binding, αħω, is what the field of the polar phonons alone would give a carrier at its band edge, and is only for comparison. Its mass is the square of the mean of √m over directions and over the edge's bands, a polar phonon's energy from the edge.", "The remaining notes are on the crystal's structure and ground state.", "The ground state's two gaps alone don't show whether spin–orbit coupling has inverted the bands.", "Without spin–orbit coupling, the gap in r²SCAN+rVV10 of a compound of Pb, Bi or Po can be far wider than the real one, as it is in PbTe and Bi₂Te₃.", "With spin–orbit coupling a gap in r²SCAN+rVV10 is usually too narrow, unless the bands are inverted, so it needn't be nearer the real one than the gap without."], "caution": "Some of these results are doubtful; see the notes after them.", "structure": {"cell": {"a": 4.393, "c": 31.47}, "sites": [["Bi", "6c", 0, 0, 0.3982], ["Te", "3a", 0, 0, 0], ["Te", "6c", 0, 0, 0.2141]], "relaxed_in": "r²SCAN+rVV10", "starting_structure": "a measured one from the Crystallography Open Database"}, "values": {"slope_at_300_K_meV_per_K": null, "zero_point_shift_meV": null, "shift_at_300_K_meV": null}, "measured": ["The measured band gap is 0.175 eV, a direct gap, at 2 K, by Landau-level spectroscopy, on a film, taken here to be of the form with space group R-3m (Mohelský et al., arXiv:2004.13565, 2020).", "A measured gap includes the effects of vibrations and of spin–orbit coupling, which usually narrow it, and an optical one is lower again by the exciton's binding. Where the gap is indirect, a value that isn't said to be direct or indirect may be the lowest direct gap."], "ground_state": {"method": "r²SCAN+rVV10", "program": "our DFT code", "energy_above_hull_meV_per_atom": 0, "band_gap_eV": 0.7, "band_gap_with_spin_orbit_eV": 0.07, "magnetic_order": "none"}, "notes_on_the_results": {"notes": ["No value is given.", "In r²SCAN a phonon branch is imaginary or nearly so between the wave vectors that were calculated.", "Either the crystal is close to a distortion or the interpolation fails, and harmonic averages can't be trusted.", "The run's numbers follow all the same, and may be far off.", "At a fixed lattice, zero-point motion moves the valence edge (at Γ) by +6 meV and the conduction edge (at Γ) by −13, and so the gap by −19.", "At 300 K these are +6, −56 and −62 meV.", "For comparison, the long-range field of polar phonons alone would bind a hole by 5 meV (α = 0.35, with ⟨√m⟩² = 0.19 electron masses), and an electron by 4 meV (α = 0.3, with ⟨√m⟩² = 0.14 electron masses).", "That is Fröhlich's αħω, with ε∞ = 24.2, ε₀ = 73.7 and a mean polar phonon of 15 meV.", "The phonons' mean energy is 10 meV.", "The atoms' root mean square displacements along one axis at 0 and 300 K are, in pm: Te 4.2 and 13.1; Bi 4.0 and 14.4.", "The expansion changes the volume by +0.24% at 0 K and +1.21% at 300 K, by which temperature it has changed a by +1.84% and c by −2.41%.", "That would move the gap by −30 meV at 0 K and −200 meV at 300 K, with a slope of −0.584 meV/K.", "At a fixed lattice, the gap changes by −0.169 meV/K near 300 K.", "With that expansion, which is itself unsure, the gap's shifts at 0 and 300 K would be −49 and −262 meV, with a slope of −0.753 meV/K.", "None of these shifts is settled.", "Halving that mesh moves the shifts at 0 and 300 K by 6 and 2 meV, and the slope by 0.01 meV/K.", "Some phonons come out imaginary or next to zero from the interpolation, and the imaginary ones are left out.", "In VASP's runs for the vibrations, the gap between the wave vectors of the ground state's edges is 0.70 eV before any shift.", "The modes that slide and bend the layers are therefore rough, and so is the slope, which they feed.", "The remaining notes are on the crystal's structure and ground state.", "Learned potentials relaxed some other structures of this formula and put them higher, and DFT didn't calculate them, so one may still be lower."]}, "run_times": {"this_property": ["Our DFT code, r²SCAN single point (5 atoms, 338 k-points): 7 s on 4 vCPUs (Intel Xeon).", "Our DFT code, r²SCAN DFPT permittivity and Born charges with their ground state (5 atoms, 338 k-points, 4,096-point k-mesh for the field's response in a reduced basis): 35 min on 32 vCPUs (Intel Xeon).", "The learned potential PET-OMAD, relaxation, and quasi-harmonic phonons in supercells (5-atom unit cell): 40 s on 4 vCPUs (Intel Xeon).", "Our DFT code, r²SCAN+rVV10 single point, 4 runs (5 atoms, 338 k-points): 8 to 14 s each on 4 vCPUs (Intel Xeon), summing to 45 s.", "Our DFT code, r²SCAN+rVV10 single point with band energies, 4 runs (5 atoms): from 11 s (144 k-points, bands at 34 k-points) to 13 s (196 k-points, bands at 25 k-points) on 4 vCPUs (Intel Xeon), summing to 49 s."]}}